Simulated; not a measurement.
{"property": "capture of carriers at a defect's level", "host": "tetragonal SrTiO₃", "formula": "SrTiO3", "space_group": "I4/mcm", "defect": "Mn on a site of Ti", "symbol": "Mn_Ti", "level": "(0/-1)", "series": ["Capture at the levels of Mn_Ti in tetragonal SrTiO₃", "Capture at the (0/-1) level of Mn_Ti in tetragonal SrTiO₃, alone and with a neighbouring defect", "Capture at the (0/-1) level of defects on a site of Ti in tetragonal SrTiO₃", "Capture at the (0/-1) level of Mn on a cation's site, in several hosts"], "method": "Every value is calculated by DFT, and not measured, in our plane-wave PAW DFT code. Each is under its method's name: the screened hybrid HSE06; DD-r²SCAN, which is r²SCAN with a share of 1/ε∞ = 0.177 of unscreened exact exchange; the middle-range hybrid HISS; or plain r²SCAN, whose gap is too narrow. The cell has 130 sites, on r²SCAN's lattice, with one mean-value k-point and smooth cutoffs centred on 510 eV (HSE06 and HISS) and 540 eV (DD-r²SCAN and r²SCAN). Each charge's start came from a search of many sites, shapes and spins in r²SCAN and HSE06. HSE06 relaxed those starts. To find two states that a downhill path joins, one charge's structure is then given the other charge and relaxed. Each method relaxed both states at those spins, and followed each along the line through the minima, with closed shells kept unpolarised. Lower electronic states were searched for at both minima's structures, and not at the other points. The points take a looser SCF tolerance than the default, which moved a test's energy by under 0.2 meV. Where the carrier leaves its orbital on the defect, the difference of the two curves is extended as a straight line. Levels have Kumagai and Oba's correction (Phys. Rev. B 89, 195205), and count from that method's own band edges. The ions beyond the cell are added, as a second vibration that a point charge displaces, to the relaxation energies, Huang–Rhys factors, light, barriers and cross-sections. Cross-sections follow Alkauskas, Yan and Van de Walle (Phys. Rev. B 90, 075202), on each method's anharmonic curves. All take HSE06's electron–phonon coupling with the bands within 26 meV of the edge, uncorrected for the cell's charge, and a point charge's Sommerfeld factor at HSE06's harmonic mean mass. That analysis is by our own code. There is no spin–orbit coupling, dispersion term, vibrational entropy or narrowing of the gap by vibrations.", "lab_check": {"result": "This kind missed most of the marks that were set before it was compared with measurements. Only its levels passed. The figures are HSE06's, mostly for Si, Ge and GaN, and no gate oxide or silicon nitride was checked.", "levels": "Passed in HSE06 and DD-r²SCAN, and missed in the other two. 55 of 57 were found, and missed by 0.13 eV on average (10% of the gap), and by up to 0.67. DD-r²SCAN's missed by 0.13, HISS's by 0.18 and r²SCAN's by 0.28. Differences within a host missed by 0.14 eV, which is 90% of their mean size, though those over 0.2 eV had the right sign in 93% of pairs. The only three in oxides (Ga₂O₃ and ZnO) were all about 0.4 eV too shallow (34 to 71% of their depth). HSE06's gaps of GaN and AlN are 8% too narrow, and the other hybrids' 5 to 16% too wide. Oxides' gaps may be further off.", "relaxation_energies": "Missed. 20 were too large by 0.17 eV on average (53% of the measured mean), as an offset and not a factor, and the other hybrids' were larger still. In GaN about 0.07 eV of that comes from how the measured ones are defined. Changes within a host were good to 28%, and those over 0.1 eV had the right sign in 96% of pairs. Ten phonon energies were 37% too low, largely as they leave out the ions beyond the cell.", "light": "Missed. All 16 energies were too low, by 0.45 eV on average (17%; DD-r²SCAN's missed by 12% and HISS's by 11%) and by up to 1.3 in ZnO, though changes over 0.2 eV within a host all had the right sign. Ten widths in GaN were within 11% on average, but their order was unreliable.", "cross_sections": "Missed badly. 30 of 44 got a value. The 16 that release under three times their relaxation energy were off by a median factor of 10, and by up to 10⁵. The other 14 were off by a median factor of about 6,000, and by up to 10¹⁰ or more, nearly all too low, as were all 7 at attractive centres.", "barriers": "Missed. The cross-sections' own had a value for only 11, which missed by 0.02 eV on average, or as much as their size. Of the 16 classical barriers on the curves, 8 were under 0.1 eV, and the rest were 0.12 to 2.3 eV. So a high barrier or a small cross-section here doesn't show that the real capture is slow."}, "known_error": "A random sample, of 69 levels of 25 defects, was repeated in HSE06 in a cell about twice as large, at one k-point. In gaps over 2 eV the levels moved by 0.3% of the gap on average, the relaxation energies by 1.5% of their mean and the barriers by 5% of theirs. In narrower gaps those were 1.3%, 7% and 27%, the last mostly in a few cases. Cross-sections typically moved under twofold, but at worst by over 10⁵ (in Ge). By the later, fuller set of those repeats, about one in nine distances between the minima, and one in seven Huang–Rhys factors, moved by 10% or more. Searching 26 crossings in all coordinates changed their barriers by about 20% of their mean, and lowered 5 by over 0.1 eV. In a small cell, VASP's HSE06 repeated 172 sums of the two relaxation energies to 0.3% of their mean in the wider gaps, and to 0.5% in the narrower. In one more it ended in another electronic state, and was 55% higher. A barrier that rests on an extended curve is rough. Searching 47 defects again, with three times the random moves, found a state that was over 0.1 eV lower at 5 of their 154 stable charges (3%), all in oxides.", "definitions": "Q is the mass-weighted distance along the straight line from the higher charge's minimum (x = 0) to the lower's (x = 1). A charge's relaxation energy is its energy at the other's structure above its own minimum. Its phonon energy is from the cell's curvature along Q about that minimum, and its Huang–Rhys factor counts the phonons in its relaxation. A barrier on the curves is the least classical energy at which the two states meet, with the carrier at its band's edge. Tunnelling or a crossing off the line can make a real activation energy far lower, and a repulsive centre's field adds to it. Marcus's is (released − λ)²/4λ, for the mean relaxation energy λ, where the two are within twofold. A capture is inverted if it releases more than the final charge's relaxation energy. Light's energies are vertical ones, between the level and that band's edge. They're given where they lie in the gap and both charges keep the carrier on the defect, and don't show that it glows. A width is at half height, for a Gaussian. It takes one vibration along the line for all those in the cell, and so is narrower than they would give wherever soft and stiff ones both take part. A cross-section is for direct capture by many phonons alone, into one final structure, and is the coefficient over √(3kT/m), with the density-of-states mass. It leaves out capture through excited or hydrogen-like states, other vibrations, Auger capture and light, so a real one can be far larger. The carrier is taken to be in its band, though many oxides trap holes by themselves. A host's atom between the sites, with an empty site beside it, has sometimes just swung aside by about 1 Å, with its bonds whole. A small v is a vacancy.", "notes_with_values_in_HSE06_unless_they_name_another_method": ["This host has a very soft polar vibration, so its values depend more than most on the cell and the lattice.", "Some of these results are doubtful; see the notes after them."], "band_gap_eV": {"HSE06": 3.35, "DD-r²SCAN": 3.75, "HISS": 4.06, "r²SCAN": 2.3}, "level_above_valence_band_eV": {"HSE06": 2.11, "DD-r²SCAN": 2.35, "HISS": 2.22, "r²SCAN": 2.07}, "distance_between_the_minima_u½Å": {"HSE06": 2.32, "DD-r²SCAN": 2.78, "HISS": 2.65, "r²SCAN": 3.47}, "longest_move_of_an_atom_Å": {"HSE06": 0.23, "DD-r²SCAN": 0.21, "HISS": 0.24, "r²SCAN": 0.2}, "part_of_each_relaxation_energy_from_ions_beyond_the_cell_eV": 0.31, "states": [{"charge": 0, "net_spin_μB": 3, "structure_in_HSE06": "One Mn lies on a 6-fold site of Ti, with 6 O at 1.86 to 1.96 Å.", "relaxation_energy_eV": {"HSE06": 1.3, "DD-r²SCAN": 1.29, "HISS": 1.41, "r²SCAN": 1.13}, "phonon_energy_meV": {"HSE06": 41, "DD-r²SCAN": 34, "HISS": 38, "r²SCAN": 24}, "Huang_Rhys_factor": {"HSE06": 28.0, "DD-r²SCAN": 33.0, "HISS": 32.0, "r²SCAN": 37.0}}, {"charge": -1, "net_spin_μB": 4, "structure_in_HSE06": "One Mn lies on a 6-fold site of Ti, with 6 O at 1.92 to 2.11 Å.", "relaxation_is_a_rough_one_from_an_extended_curve_in": "r²SCAN", "relaxation_energy_eV": {"HSE06": 1.43, "DD-r²SCAN": 1.42, "HISS": 1.57, "r²SCAN": 1.13}, "phonon_energy_meV": {"HSE06": 44, "DD-r²SCAN": 37, "HISS": 41, "r²SCAN": 26}, "Huang_Rhys_factor": {"HSE06": 29.0, "DD-r²SCAN": 34.0, "HISS": 34.0, "r²SCAN": 35.0}}], "electron_capture": {"reaction": "Mn_Ti(0) + e⁻ → Mn_Ti(-1)", "centre": "neutral", "energy_released_eV": {"HSE06": 1.24, "DD-r²SCAN": 1.4, "HISS": 1.84, "r²SCAN": 0.23}, "barrier_rests_on_an_extended_curve_in": "HSE06, HISS and r²SCAN", "barrier_on_the_curves_eV": {"HSE06": 0.01, "DD-r²SCAN": 0.0, "HISS": 0.01, "r²SCAN": 0.18}, "Marcus's_barrier_eV": {"HSE06": 0.0, "DD-r²SCAN": 0.0, "HISS": 0.02, "r²SCAN": 0.18}, "emitted_light_eV": {"HISS": 0.27}, "absorbed_light_that_frees_the_carrier_eV": {"HSE06": 2.54, "DD-r²SCAN": 2.69, "HISS": 3.25, "r²SCAN": 1.35}, "direct_multiphonon_cross_section_at_300_K_cm²": {"HSE06": 3e-16, "DD-r²SCAN": 5.9e-16, "HISS": 4.1e-16, "r²SCAN": 7.8e-19}, "its_range_among_the_hybrids_in_decades": 0.3, "in_HSE06": {"coupling_eV_per_u½Å": 0.0067, "coupling_taken_at": "Mn_Ti(-1)", "Sommerfeld_factor_at_300_K": 1.0, "coefficient_at_300_K_cm³_per_s": 3.5e-09, "cross_section_cm²": {"150 K": 4.7e-16, "450 K": 2.2e-16}, "its_activation_energy_near_300_K_eV": -0.02}}, "hole_capture": {"reaction": "Mn_Ti(-1) + h⁺ → Mn_Ti(0)", "centre": "attractive", "energy_released_eV": {"HSE06": 2.11, "DD-r²SCAN": 2.35, "HISS": 2.22, "r²SCAN": 2.07}, "barrier_on_the_curves_eV": {"HSE06": 0.16, "DD-r²SCAN": 0.29, "HISS": 0.15, "r²SCAN": 0.24}, "Marcus's_barrier_eV": {"HSE06": 0.1, "DD-r²SCAN": 0.18, "HISS": 0.09, "r²SCAN": 0.2}, "emitted_light_eV": {"HSE06": 0.81, "DD-r²SCAN": 1.06, "HISS": 0.81, "r²SCAN": 0.95}, "its_width_at_0_K_eV": {"HSE06": 0.59, "DD-r²SCAN": 0.56, "HISS": 0.59, "r²SCAN": 0.51}, "absorbed_light_that_frees_the_carrier_eV": {"HISS": 3.79}, "doubts_on_the_cross_section": "An attractive centre often captures much faster through its hydrogen-like states.", "direct_multiphonon_cross_section_at_300_K_cm²": {"HSE06": 1.1e-17, "DD-r²SCAN": 1.6e-18, "HISS": 1.4e-17, "r²SCAN": 4.8e-18}, "its_range_among_the_hybrids_in_decades": 0.9, "in_HSE06": {"coupling_eV_per_u½Å": 0.02, "coupling_taken_at": "Mn_Ti(-1)", "Sommerfeld_factor_at_300_K": 1.3, "coefficient_at_300_K_cm³_per_s": 7.5e-11, "cross_section_cm²": {"150 K": 9.1e-18, "450 K": 1.8e-17}, "its_activation_energy_near_300_K_eV": 0.02}}, "agreement_between_methods": {"the_level_lies": {"in the gap's upper half": "HSE06, DD-r²SCAN, HISS and r²SCAN"}, "the_lower_barrier_on_the_curves_is": {"the electron's": "HSE06, DD-r²SCAN, HISS and r²SCAN"}, "the_electron's_capture_is": {"not inverted": "HSE06, DD-r²SCAN and r²SCAN", "inverted": "HISS"}, "the_hole's_capture_is": {"inverted": "HSE06, DD-r²SCAN, HISS and r²SCAN"}, "range_of_λ_among_the_hybrids_as_percent_of_its_mean": 10}, "atoms_in_HSE06": {"orbital_that_takes_the_carrier": "By Löwdin's projections at x = 0.5 and one k-point, which can make like atoms differ, it has 50% on Mn1 (mostly d), 14% on O1 (mostly p) and 10% on O6 (mostly p), and 2% on the half of the atoms that is furthest from the defect.", "bonds_and_near_distances_that_change_most_Å_from_0_to_-1": ["Ti2–O1 2.079 → 1.823", "O1–Mn1 1.862 → 2.092", "Ti3–O8 2.067 → 1.920", "O6–Mn1 1.964 → 2.108", "Ti2–O8 1.868 → 2.004", "O6–Ti1 1.912 → 1.799"], "columns": "atom | place at x = 0, in Å from the defect's middle | move to x = 1, in Å | moments at x = 0 and 1, in μB | Bader charges likewise", "nearest_atoms": ["Mn1 | 0.00 0.00 0.00 | 0.00 0.00 0.01 | 2.77 3.57 | 2.06 1.88", "O1 | -0.04 -0.06 -1.86 | -0.03 -0.07 -0.22 | 0.04 0.07 | -1.30 -1.33", "O2 | 1.27 1.37 0.00 | 0.03 0.03 -0.06 | 0.04 0.04 | -1.30 -1.35", "O3 | 1.34 -1.32 0.07 | 0.05 -0.03 0.03 | 0.03 0.04 | -1.30 -1.34", "O4 | -1.42 1.32 0.00 | -0.02 0.01 -0.05 | 0.02 0.03 | -1.31 -1.33", "O5 | -1.36 -1.39 0.08 | 0.01 -0.02 0.04 | 0.02 0.03 | -1.31 -1.33", "O6 | -0.03 0.05 1.96 | 0.01 0.07 0.15 | 0.01 0.07 | -1.31 -1.32", "Sr1 | -2.73 0.00 1.93 | 0.00 0.01 0.02 | 0.01 0.01 | 1.64 1.64", "Sr2 | -2.71 0.01 -1.96 | -0.01 0.00 -0.02 | 0.01 0.01 | 1.64 1.64", "Sr3 | 0.02 2.74 1.92 | -0.01 0.01 0.02 | 0.01 0.01 | 1.64 1.64", "Sr4 | 2.75 0.00 1.91 | 0.01 0.00 0.01 | 0.01 0.01 | 1.64 1.64", "Sr5 | 2.73 0.00 -1.94 | 0.02 0.01 -0.02 | 0.01 0.01 | 1.64 1.64", "Sr6 | 0.02 2.72 -1.95 | -0.01 0.01 -0.01 | 0.01 0.01 | 1.64 1.64", "Sr7 | 0.02 -2.74 1.92 | 0.00 0.00 0.01 | 0.01 0.01 | 1.64 1.64", "Ti1 | 0.04 0.00 3.87 | 0.01 0.01 0.03 | 0.00 0.02 | 2.40 2.39", "Ti2 | 0.04 0.01 -3.94 | 0.00 -0.02 0.04 | 0.00 0.02 | 2.40 2.39", "O7 | -1.47 -1.35 -3.90 | -0.01 -0.01 -0.13 | 0.00 0.00 | -1.34 -1.35", "Ti3 | 0.04 0.00 -7.87 | 0.01 0.00 0.06 | 0.00 0.00 | 2.40 2.40", "O8 | -0.03 0.06 -5.80 | -0.03 0.06 -0.09 | 0.00 0.00 | -1.34 -1.36"]}, "curves_in_HSE06": {"columns": "x | Q in u½Å | the cell's energy in eV above its own minimum, of Mn_Ti(0) | of Mn_Ti(-1). Brackets mark a point that the curve leaves out, as one charge's electrons are changing their state there or before it, and a dash one that wasn't obtained.", "points": ["-1.34 | -3.11 | 2.643 | –", "-1.03 | -2.39 | 1.436 | –", "-0.71 | -1.65 | 0.630 | (2.185)", "-0.37 | -0.86 | 0.158 | (1.731)", "0.00 | 0.00 | 0.000 | (1.121)", "0.25 | 0.58 | 0.065 | 0.647", "0.50 | 1.16 | 0.253 | 0.294", "0.75 | 1.74 | 0.560 | 0.076", "1.00 | 2.32 | 0.987 | 0.000", "1.34 | 3.12 | 1.793 | 0.158", "1.66 | 3.85 | 2.800 | 0.629", "1.96 | 4.55 | (3.587) | 1.435", "2.25 | 5.21 | – | 2.642"]}, "repeats": {"HSE06_in_70_sites_at_one_k_point": {"level_above_valence_band_eV": 2.08, "distance_u½Å": 2.69, "relaxation_energies_eV": [1.33, 1.45], "barriers_eV": {"electron": 0.01, "hole": 0.13}}, "HSE06_in_270_sites_at_one_k_point": {"note": "An atom ended 0.3 Å from its start.", "level_above_valence_band_eV": 2.08, "distance_u½Å": 9.02, "relaxation_energies_eV": [1.3, 1.44], "barriers_eV": {"electron": 0.01, "hole": 0.21}, "cross_sections_at_300_K_cm²": {"electron": 1.1e-15, "hole": 3.6e-18}}}, "host_crystal": {"primitive_cell_Å": ["-5.5178 0.0000 0.0000", "0.0000 -5.5178 0.0000", "2.7589 2.7589 3.9129"], "supercell_matrix": [[-2, 1, 0], [-1, -1, 1], [2, 1, 3]], "nearest_image_Å": 12.3, "means_over_directions_in_r²SCAN": {"optical_permittivity": 5.65, "static_permittivity": 335.0, "mean_longitudinal_optical_phonon_meV": 91}, "masses_of_one_band_and_valley_in_HSE06": {"electron": {"density_of_states": 1.0, "harmonic_mean": 0.59}, "hole": {"density_of_states": 3.2, "harmonic_mean": 1.2}}}, "notes_on_the_results": {"notes_with_values_in_HSE06_unless_they_name_another_method": ["In HSE06 and HISS the carrier changes its orbital on the defect between the minima. The curves keep to one orbital, so barriers beyond that change are less sure.", "In the search for starts, HSE06's perfect cell of this host gained energy by distorting, and a defect's two charges may take unequal parts of that gain."]}, "run_times": ["HSE06 relaxation and search for lower electronic states in our DFT code, 3 runs (130 atoms): 24 to 46 s each on one H100.", "HSE06 in our DFT code: both charges' relaxations, the points of both curves, and the searches for lower electronic states, 3 runs (70 to 270 atoms): 106 to 965 s each on one H100.", "HSE06 relaxation of the perfect supercell, and band edges in the primitive cell, in our DFT code, 3 runs (70 to 270 atoms): 18 to 25 s each on one H100.", "HSE06 electron–phonon couplings with the band edges in our DFT code, 2 runs (130 to 270 atoms): 147 to 325 s each on one H100.", "DD-r²SCAN in our DFT code: both charges' relaxations, the points of both curves, and the searches for lower electronic states (130 atoms): 276 s on one H100.", "DD-r²SCAN relaxation of the perfect supercell, and band edges in the primitive cell, in our DFT code (130 atoms): 32 s on one H100.", "HISS in our DFT code: both charges' relaxations, the points of both curves, and the searches for lower electronic states (130 atoms): 277 s on one H100.", "HISS relaxation of the perfect supercell, and band edges in the primitive cell, in our DFT code (130 atoms): 38 s on one H100.", "r²SCAN in our DFT code: both charges' relaxations, the points of both curves, and the searches for lower electronic states (130 atoms): 1,503 s on 32 vCPUs (AMD EPYC 9755).", "r²SCAN relaxation of the perfect supercell, and band edges in the primitive cell, in our DFT code (130 atoms): 18 s on 32 vCPUs (Intel Xeon).", "HSE06 search for the two states' crossing in all coordinates, in our DFT code, 2 runs (130 atoms): 800 to 814 s each on one H100.", "two points in the RPA on HSE06's orbitals in our DFT code, in the small cell, 2 runs (70 atoms): 186 to 193 s each on one H100."]}